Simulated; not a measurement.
{"formula": "Eu3Ni13B2", "space_group": "P6/mmm", "property": "Mössbauer parameters", "of": {"nucleus": "151Eu"}, "method": {"name": "r²SCAN", "program": "dft", "known_error": "In our tests its isomer shifts missed 26 measured ones by 1.3 mm/s on average, of a range of 14."}, "notes": ["The parameters are for atoms at rest. Velocities are for the γ ray of 21.54 keV. The coupling is eQVzz, for the ground level's tabulated quadrupole moment Q of +903 mb (Stone, IAEA, INDC(NDS)-0833, 2021). A site's number counts its element's sites in the structure's order.", "The isomer shift is against EuF₃, from the density at the nucleus by a straight line that is fitted to the measured shifts of 26 sites. It spreads the shifts of Eu(II) about half as widely again as they are measured. For Eu(III) it has held only in oxides and a fluoride. Beside Cl and Br, r²SCAN left that ion partly divalent, and its shift 4 mm/s too low. We haven't compared this nucleus's calculated couplings with measured ones.", "Spin–orbit coupling is left out, which can move the gradients at and beside Eu. In our tests it moved some heavy elements' by next to nothing, and Bi's in Bi₂Se₃ by over half.", "The gradients are those of the magnetic state, whose order, uneven filling of the orbitals or slight distortion can give a site a gradient or an asymmetry that the structure's symmetry forbids.", "In a metal, Eu that is really trivalent or of intermediate valence can come out too nearly divalent, with a shift that is several mm/s too low.", "The remaining notes are on the crystal's structure and ground state.", "r²SCAN puts Eu's filled 4f levels too high, which narrows the gap of a compound of divalent Eu or closes it, and its volume can be 5% too small. It also binds trivalent Eu too weakly, by about 0.6 eV for each Eu atom beyond its usual error, in our test against measurement.", "r²SCAN can give a metal moments that are too large, or that the real one lacks, and can choose the wrong order."], "structure": {"cell": {"a": 5.007, "c": 10.714}, "sites": [["Eu", "1a", 0, 0, 0], ["Eu", "2e", 0, 0, 0.3259], ["Ni", "3g", 0.5, 0, 0.5], ["Ni", "4h", "1/3", "2/3", 0.3194], ["Ni", "6i", 0.5, 0, 0.132], ["B", "2c", "1/3", "2/3", 0]], "relaxed_in": "r²SCAN", "starting_structure": "a calculated one from the Open Quantum Materials Database"}, "values": {"sites": {"Eu1": {"isomer_shift_mm_per_s": -1.9, "quadrupole_coupling_mm_per_s": 25.59, "Vzz_1e21_V_per_m2": 20.4, "asymmetry": 0, "Vzz_axis": "along c"}, "Eu2": {"isomer_shift_mm_per_s": -3.0, "quadrupole_coupling_mm_per_s": 8.13, "Vzz_1e21_V_per_m2": 6.47, "asymmetry": 0, "Vzz_axis": "along c"}}, "mean_isomer_shift_mm_per_s": -2.6}, "ground_state": {"method": "r²SCAN", "program": "dft", "energy_above_hull_meV_per_atom": 3, "magnetic_order": "ferrimagnetic"}, "notes_on_the_results": {"notes": ["No hyperfine field is given, since in our tests at Eu and Gd its contact part was 3 to 8 times the whole measured field."]}, "run_times": {"this_property": ["r²SCAN single point with electric field gradients, 2 runs (18 atoms, spin-polarised): 67 s (500 k-points) and 98 s (1,014 k-points) on 16 vCPUs (AMD EPYC)."]}}